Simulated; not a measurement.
{"formula": "Tl2TeI4Cl2", "space_group": "C2/m", "property": "refractive index and optical absorption", "method": {"name": "r²SCAN+rVV10 by independent particles, moved to HSE06's gap, without excitons, local fields, phonons or spin–orbit coupling", "program": "dft", "known_error": "In our tests on three crystals of molecules or rare-gas atoms the refractive index was 6 to 9% too high, partly because their relaxed cells are denser than the measured ones."}, "notes": ["If p, d or f levels of Tl, Te and I form a band edge, spin–orbit coupling mixes them, which can shrink the spread between polarisations.", "The onsets rest on HSE06's gap, which is too narrow in such crystals, and leave out excitons, which lower a real edge and so take back much of that error, or reverse it. In our two tests, that gap lay 0.3 and 0.4 eV above the measured edge of absorption.", "In our tests on five halides of Tl or Pb, HSE06's gap with the coupling was 0.4 to 1.0 eV narrower than the measured one.", "Coordinates of k are in the reciprocal axes of the conventional cell.", "The remaining notes are on the crystal's structure and ground state.", "Without spin–orbit coupling, the gap in r²SCAN+rVV10 of a halide of Tl or Pb is typically about 10% too narrow."], "caution": "Some of these results are doubtful; see the notes after them.", "structure": {"cell": {"a": 12.821, "b": 8.086, "c": 8.124, "beta": 130.29}, "sites": [["Tl", "4i", 0.2519, 0, 0.8008], ["Te", "2a", 0, 0, 0], ["I", "8j", 0.0335, 0.2555, 0.2873], ["Cl", "4i", 0.2553, 0, 0.201]], "relaxed_in": "r²SCAN+rVV10", "starting_structure": "a calculated one from the Alexandria database"}, "values": {"refractive_index_at_long_wavelengths": 2.64, "electronic_permittivity": 6.98, "refractive_index_at_589_nm": 3.15, "refractive_index_at_589_nm_by_polarisation": {"nearly perpendicular to the bc plane": 2.57, "at 6° from c": 3.37, "along b": 3.44}, "birefringence_at_long_wavelengths": 0.385, "birefringence_at_589_nm": 0.866, "abbe_number": null, "onset_of_direct_absorption_at_1_per_μm_eV": 2.3, "onset_above_band_gap_eV": 0.25, "onset_of_direct_absorption_at_10_per_μm_eV": 2.47, "direct_absorption_at_589_nm_per_μm": 0, "efficiency_of_an_ideal_solar_cell_0.5_μm_thick_by_direct_absorption_percent": 14.1}, "ground_state": {"method": "r²SCAN+rVV10", "program": "dft", "energy_above_hull_meV_per_atom": 15, "magnetic_order": "none"}, "notes_on_the_results": {"notes": ["Every transition is moved up by 0.36 eV, which makes the least direct gap 2.30 eV, as in HSE06. The band gap in HSE06 is 2.05 eV, and without phonons nothing is absorbed between the two.", "The transition across r²SCAN+rVV10's least direct gap, at the zone-boundary point k = (1, 0, −0.5), is allowed: its Kane energy 2|p|²/m is 1.56 eV, as a mean over polarisations.", "Some polarisation reaches 1 per μm at 2.30 eV, and at 2.51 eV all of them do, a spread of 0.21 eV. The first polarisation lies at 3° from c and the last perpendicular to the bc plane, 86° apart.", "Up to 9 eV, the mean ε₂, smoothed by 0.1 eV, has peaks of 8.0 at 2.7 eV, 8.6 at 3.2 eV, 9.0 at 3.8 eV and 8.2 at 4.9 eV.", "The mean index rises by 0.9975 from 656 to 486 nm, for an Abbe number of 2.2, which doesn't count, since the crystal absorbs at or near those wavelengths.", "Sunlight (AM1.5G) offers 13.5 mA/cm² above the band gap of 2.05 eV, of which a film 500 nm thick on a mirror, with no reflection at its front, absorbs 8.8 by direct transitions. With only the radiative loss of a perfect absorber with that gap, a film's efficiency would be 14.1%.", "Spin–orbit coupling, which is left out, narrows the least direct gap by 0.22 eV, and may move the onsets by as much. The absorption at 589 nm could then be much stronger."]}, "run_times": {"this_property": ["HSE06 single point with band energies (9 atoms, 3×3×3 k-mesh, bands at 8 k-points): 26 s on 16 vCPUs (Intel Xeon).", "r²SCAN+rVV10 single point with independent-particle optics (9 atoms, 60 k-points, 117 bands, k·p interpolation between the k-points): 83 s on 4 vCPUs (Intel Xeon).", "r²SCAN+rVV10 single point with independent-particle optics (9 atoms, 60 k-points, 1 k-point for the optics, 19 empty bands): 41 s on 4 vCPUs (Intel Xeon).", "Together these used 15 vCPU-minutes."]}}